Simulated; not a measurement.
{"conductor": "TaC (rock salt)", "boundary": "Σ83 (735)[11-2] symmetric tilt boundary", "disorientation_deg": 42.7, "series": ["The resistance of grain boundaries in TaC (rock salt): symmetric tilt about [11-2]", "The resistance of the Σ83 (735)[11-2] symmetric tilt boundary in cubic conductors"], "method": "Landauer transmission at zero bias between two semi-infinite perfect crystals, from plane-wave PAW DFT in our DFT code, in r²SCAN, PBEsol, LAK (the meta-GGA of Lebeda, Aschebrock and Kümmel) and PBEsol+SOC (with spin–orbit coupling), all on one structure. The junction's potential comes from a slab of 196 atoms, with about 15 Å or more of each crystal, k-points that span 57 Å or more, Fermi–Dirac occupations at 300 K and no search for lower electronic states. Each crystal's potential comes from a bulk run of its own. The plane waves fade out smoothly around 390 eV in r²SCAN, 390 eV in PBEsol, 570 eV in LAK and 390 eV in PBEsol+SOC. The conductance per area, G, is averaged over the electrons' energies at 300 K, with the atoms at rest, and is summed over 391 inequivalent k-points in r²SCAN, which the program refined. With G₁ and G₂ the perfect crystals' ballistic conductances, the specific resistance is 1/G − (1/G₁ + 1/G₂)/2, a formula that takes the arriving electrons' directions to be randomised. 1 fΩ m² is 10⁻¹⁵ Ω m². In r²SCAN, PBEsol, LAK and PBEsol+SOC we left out the program's second self-consistent run, at 300 K and on refined k-points.", "structure_found_by": "The clean boundary is flat, ordered and at 0 K. 949 trials on interatomic potentials, ranked by the learned potential PET-MAD, proposed its forms, at the crystal's own composition. r²SCAN relaxed the best in a periodic bicrystal, whose boundaries are about 13 Å apart, and this is the lowest that ended soundly, or the simplest that ties with it. It was then set between two perfect crystals at r²SCAN's lattice, which were held at the offset of that bicrystal's grains, and r²SCAN relaxed the 18 Å between them again, in a slab with about 7 Å or more of each.", "tests": "On 15 ordered grain boundaries in 11 conductors, 25 Å of each crystal in the slab changed the resistance by at most 0.5%. Relaxing a region about 10 Å thicker around each of those boundaries changed its resistance by at most 2%. As a second code, SIESTA with TBtrans repeated 200 of our smaller ordered boundaries in PBEsol, on the same structures and by the same formula. Of those, 95 had a guest, and 183 were drawn at random. It gave no result on 2 more. Our DFT code's whole resistance differed from SIESTA's by a median 1.3%, and by at most 20%.", "lab_check": "We found no usable measurement of the resistance of a boundary or fault in such a compound. On elemental metals' clean boundaries this method missed its lab check, as in earlier studies, since real polycrystals resisted up to several times as much.", "doubts": ["Some of these results are doubtful; see the notes after them."], "results": {"r²SCAN": {"specific_resistance_fOhm_m2": 1.42, "conductance_per_fOhm_m2": 0.4316, "perfect_crystal's_ballistic_conductance_per_fOhm_m2": 1.12, "percent_of_channels_reflected": 61.3, "program's_estimate_of_the_k_sum's_error_in_the_conductance_percent": 0.7}, "PBEsol": {"specific_resistance_fOhm_m2": 1.39, "conductance_per_fOhm_m2": 0.4362, "perfect_crystal's_ballistic_conductance_per_fOhm_m2": 1.11, "percent_of_channels_reflected": 60.8, "program's_estimate_of_the_k_sum's_error_in_the_conductance_percent": 0.7}, "LAK": {"specific_resistance_fOhm_m2": 1.42, "conductance_per_fOhm_m2": 0.4331, "perfect_crystal's_ballistic_conductance_per_fOhm_m2": 1.12, "percent_of_channels_reflected": 61.4, "program's_estimate_of_the_k_sum's_error_in_the_conductance_percent": 0.8}, "PBEsol+SOC": {"specific_resistance_fOhm_m2": 1.4, "conductance_per_fOhm_m2": 0.4341, "perfect_crystal's_ballistic_conductance_per_fOhm_m2": 1.11, "percent_of_channels_reflected": 60.9, "program's_estimate_of_the_k_sum's_error_in_the_conductance_percent": 0.8}}, "range_across_methods_as_percent_of_their_mean": 1.9, "resistivity_that_one_such_boundary_across_a_line_every_10_nm_would_add_uOhm_cm": {"r²SCAN": 14.2, "PBEsol": 13.9, "LAK": 14.2, "PBEsol+SOC": 14.0}, "copper_calculated_likewise": {"boundary": "Σ5 (210)[001] symmetric tilt boundary", "specific_resistance_fOhm_m2": {"r²SCAN": 0.142, "PBEsol": 0.14, "LAK": 0.146}, "this_boundary's_over_that": {"r²SCAN": 10, "PBEsol": 9.9, "LAK": 9.7}}, "the_boundary": {"about": "In r²SCAN, for the clean boundary in the periodic bicrystal. A bond joins unlike atoms within 2.79 Å. An atom is disturbed if its neighbours lie, as a root mean square, over a tenth of the shortest bond from their places in either grain.", "lattice_constants_A": [4.462, 4.462, 4.462], "energy_J_m2": 2.445, "excess_volume_A3_per_A2": 0.34, "repeat's_area_A2": 45.3, "the_boundary's_plane_is": "no mirror or glide plane", "disturbed_atoms_per_nm2": 48.5, "net_bonds_missing_per_nm2": 11.0, "shortest_distances_A": {"bicrystal": {"C–C": 1.56, "C–Ta": 2.07, "Ta–Ta": 2.71}, "bulk": {"C–C": 3.16, "C–Ta": 2.23, "Ta–Ta": 3.16}}}, "its_electrons": {"method": "r²SCAN", "percent_reflected_at_0.15_eV_below_the_Fermi_level_at_it_and_0.15_eV_above": [62, 61, 60], "least_and_most_Bader_charge_e": {"between_the_crystals": {"C": [-2.03, -1.4], "Ta": [1.56, 2.05]}, "in_the_lower_crystal": {"C": -2.01, "Ta": 2.01}}}, "structure": {"repeat_in_the_plane_A": [[5.4647, 0.0, 0.0], [-0.9108, 8.2976, 0.0]], "lower_crystal": {"fills_the_heights_below_A": 3.449, "vectors_A": [[5.4647, 0.0, 0.0], [-0.9108, 8.2976, 0.0], [2.7323, -1.4996, 0.4898]], "atoms_A": [["Ta", 3.605, 4.884, 6.265], ["C", 3.605, 6.083, 9.938]]}, "atoms_between_A": [["C", 3.604, 0.688, 3.566], ["Ta", 1.783, 4.086, 3.801], ["C", -0.04, 7.491, 4.049], ["Ta", 4.509, 2.595, 4.307], ["C", 2.691, 5.992, 4.538], ["Ta", 1.778, 1.099, 4.774], ["C", -0.038, 4.481, 5.043], ["Ta", 3.607, 7.888, 5.285], ["C", 2.704, 2.979, 5.537], ["Ta", 0.862, 6.39, 5.745], ["C", -0.037, 1.487, 6.024], ["Ta", 3.58, 4.902, 6.246], ["C", 1.785, 8.283, 6.512], ["Ta", 0.885, 3.382, 6.727], ["C", 4.496, 6.798, 6.982], ["Ta", 3.636, 1.876, 7.289], ["C", 1.772, 5.289, 7.481], ["Ta", 0.873, 0.381, 7.735], ["C", 4.518, 3.791, 7.951], ["Ta", 2.66, 7.169, 8.279], ["C", 1.8, 2.281, 8.452], ["Ta", -0.063, 5.694, 8.641], ["C", 4.511, 0.782, 8.974], ["Ta", 2.657, 4.184, 9.227], ["C", 0.88, 7.567, 9.47], ["Ta", 0.033, 2.685, 9.727], ["C", 3.572, 6.078, 9.923], ["Ta", 2.722, 1.284, 10.198], ["C", 0.862, 4.592, 10.395], ["Ta", 4.465, 7.981, 10.587], ["C", 3.655, 3.081, 10.936], ["Ta", 1.79, 6.333, 11.214], ["C", 0.842, 1.605, 11.318], ["Ta", 4.493, 4.937, 11.436], ["C", 3.735, 0.071, 11.995], ["Ta", 4.631, 1.973, 12.768], ["Ta", 1.766, 0.472, 12.785], ["C", 2.819, 5.392, 12.821], ["C", 0.051, 6.803, 12.896], ["Ta", 1.977, 3.54, 13.515], ["C", 3.757, 0.082, 13.559], ["Ta", 4.596, 5.067, 14.136], ["C", 0.889, 1.666, 14.237], ["Ta", 1.873, 6.47, 14.423], ["C", 3.675, 3.104, 14.634], ["Ta", 4.548, 8.019, 14.954], ["C", 0.997, 4.575, 15.133], ["Ta", 2.756, 1.225, 15.441], ["C", 3.665, 6.127, 15.701], ["Ta", 0.004, 2.729, 15.831], ["C", 0.95, 7.616, 16.151], ["Ta", 2.751, 4.224, 16.413], ["C", 4.581, 0.824, 16.629], ["Ta", 0.069, 5.716, 16.882], ["C", 1.856, 2.312, 17.124], ["Ta", 2.771, 7.202, 17.349], ["C", 4.595, 3.815, 17.631], ["Ta", 0.939, 0.405, 17.853], ["C", 1.861, 5.315, 18.119], ["Ta", 3.701, 1.906, 18.368], ["C", 4.588, 6.811, 18.6], ["Ta", 0.947, 3.41, 18.862], ["C", 2.765, 0.014, 19.083], ["Ta", 3.678, 4.924, 19.358], ["C", 0.044, 1.511, 19.576], ["Ta", 0.947, 6.42, 19.835], ["C", 2.779, 3.009, 20.06], ["Ta", 3.673, 7.926, 20.328], ["C", 0.042, 4.516, 20.561], ["Ta", 1.853, 1.129, 20.809], ["C", 2.77, 6.02, 21.055], ["Ta", 4.589, 2.62, 21.294], ["C", 0.038, 7.513, 21.538], ["Ta", 1.865, 4.109, 21.77]], "upper_crystal": {"fills_the_heights_above_A": 21.906, "vectors_A": [[-5.4647, 0.0, 0.0], [0.9108, -8.2976, 0.0], [-2.7323, 1.4996, 0.4898]], "atoms_A": [["Ta", 0.949, 3.414, 18.845], ["C", 0.949, 2.214, 22.519]]}}, "notes_on_the_results": {"doubts": ["In the transmission's longer slab r²SCAN leaves a force of 0.19 eV/Å on a relaxed atom."]}, "run_times": ["r²SCAN relaxation between two leads, in our DFT code (132 atoms): 369 s on 32 vCPUs (AMD EPYC 9755).", "r²SCAN transmission in our DFT code (196 atoms): 7,233 s on 32 vCPUs (Intel Xeon).", "PBEsol transmission in our DFT code (196 atoms): 155 s on one H100.", "LAK transmission in our DFT code (196 atoms): 228 s on one H100.", "PBEsol+SOC transmission in our DFT code (196 atoms): 1,216 s on one H100."]}